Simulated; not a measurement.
{"material": "amorphous Si₆₀Y₂₉Al₁₁ oxide", "family": "silicate glasses and oxynitrides", "design": {"base": "Si", "second": "Al", "second_percent": 11, "third": "Y", "third_percent": 29, "fourth": null, "fourth_percent": 0, "nitrogen": 0}, "nominal_atomic_percent": {"Al": 3.93, "O": 64.29, "Si": 21.43, "Y": 10.36}, "method": "One cell of this glass, which learned potentials quenched from the melt and DFT then relaxed. One cell's values scatter about the glass's. Springs kept the hot anions from pairing. So fast a quench leaves more disorder than a real glass has, and the composition may really crystallise or unmix. VASP then calculated the cells in r²SCAN+rVV10 at one k-point, without spin. A cell counts as relaxed if no force is over 0.15 eV/Å. A learned potential proposes how the ions follow a strain or a field, and directions in which it slides are pinned. That can leave one cell's modulus a fifth too high. The moduli are Voigt's averages, an upper bound. Neighbours are counted within 1.32 times the cation's usual distance to its three nearest anions, and their means are over the cations. The mean bond length averages each kind of bond's median. The formation energy is from the elements' crystals and molecules, whose runs had their own cutoff and k-meshes, with no correction. The electrons' responses are plain r²SCAN's. The spectrum is of independent electrons on a finer mesh, with the empty bands raised by HSE06's shift. Tauc's line is fitted where α is 30,000 to 200,000 per cm, and no gap is given where it ends well below the cells' lowest transitions. The index is at 633 nm, from ε∞ in a finite field, with that spectrum's dispersion.", "check_against_measurements": {"summary": "Against measurements on dense films and bulk glasses of oxides and oxynitrides, this method's mean error, and its root-mean-square error in a change, were: density 1% low and 5% (45 cases); Young's modulus 18% low and 21% (29 cases); index 1% high and 3% (34 cases); dielectric constant κ 3% low and 37% (76 cases); Tauc gap 13% low and 23% (31 cases, and 1 with no value). Over amorphous materials of all sorts, they were 1% high and 2% for 50 bond lengths, and 1% high and 13% for 53 coordination numbers. No formation energy or thermal conductivity was compared.", "properties": {"density": {"bar": "met", "least_change_taken_as_resolved": "12%"}, "Young's modulus": {"bar": "missed, with an error in a change of 21% (23% among films), against a bar of 11% and 64% for predicting no change", "least_change_taken_as_resolved": "26%"}, "refractive index": {"bar": "missed, with an error in a change of 4.1% among films, against a bar of 3.5% and 19% for predicting no change", "least_change_taken_as_resolved": "7%"}, "dielectric constant κ": {"bar": "missed, with an error in a change of 37% (45% among films), against a bar of 15% and 90% for predicting no change", "least_change_taken_as_resolved": "57%"}, "Tauc gap": {"bar": "missed, with an error in a change of 23%, against a bar of 9% and 39% for predicting no change", "least_change_taken_as_resolved": "26%"}, "mean bond length": {"bar": "missed, with an error in a change of 2.7% among films, against a bar of 2% and 22% for predicting no change", "least_change_taken_as_resolved": "4%"}, "mean coordination number": {"bar": "missed, with an error in a change of 13% (15% among films), against a bar of 10% and 69% for predicting no change", "least_change_taken_as_resolved": "17%"}}}, "atoms_in_the_cell": {"Al": 4, "O": 63, "Si": 21, "Y": 10}, "density_g_per_cm3": 3.247, "youngs_modulus_gpa": 80.786, "mean_coordination": 4.714, "mean_bond_length_angstrom": 1.922, "formation_energy_ev_per_atom": -3.241, "bulk_modulus_gpa": 56.604, "shear_modulus_gpa": 32.004, "failures": [], "structure_from_the_learned_potential": {"cubic_cell_side_angstrom": 11.033, "positions_angstrom": {"Al": [[10.069, 6.459, 10.763], [5.941, 1.338, 0.475], [10.1, 8.485, 8.427], [2.561, 3.462, 9.846]], "O": [[7.792, 3.744, 6.486], [5.228, 8.533, 0.679], [10.27, 10.187, 8.109], [4.079, 6.097, 7.131], [8.449, 7.967, 8.295], [2.865, 9.751, 2.27], [4.789, 1.252, 7.983], [4.936, 0.264, 10.531], [0.843, 3.441, 9.41], [1.09, 10.281, 10.548], [4.431, 5.084, 2.399], [6.795, 7.122, 2.278], [5.206, 5.202, 9.234], [10.602, 4.349, 7.117], [8.306, 5.024, 2.174], [10.56, 8.187, 10.237], [5.855, 2.827, 10.478], [8.558, 5.897, 4.714], [7.569, 4.193, 9.093], [3.069, 6.911, 0.871], [10.095, 5.544, 9.292], [9.676, 10.473, 0.514], [5.259, 3.659, 6.953], [8.447, 6.867, 0.218], [10.627, 7.348, 7.169], [3.436, 4.797, 4.969], [6.842, 6.726, 6.83], [9.621, 0.333, 5.836], [8.37, 3.317, 4.029], [7.379, 8.971, 5.82], [1.946, 6.851, 5.842], [6.086, 8.866, 8.289], [4.297, 2.806, 3.917], [1.924, 5.068, 2.427], [3.785, 9.222, 6.58], [3.085, 10.453, 8.877], [0.534, 2.973, 1.709], [4.39, 7.155, 4.703], [10.575, 4.727, 3.4], [0.649, 0.382, 2.571], [3.178, 3.8, 8.233], [1.426, 5.832, 8.299], [1.342, 9.622, 4.28], [6.081, 4.565, 4.43], [9.885, 1.623, 8.256], [1.358, 2.229, 4.204], [7.501, 9.449, 1.317], [2.828, 1.713, 9.831], [2.845, 1.67, 2.089], [3.122, 4.347, 0.161], [3.889, 0.477, 4.386], [3.786, 8.084, 9.273], [6.42, 5.378, 0.312], [1.677, 8.478, 7.928], [8.566, 0.057, 2.996], [10.915, 5.509, 0.869], [7.71, 0.3, 7.444], [0.478, 8.923, 1.642], [5.394, 1.186, 2.134], [6.502, 1.884, 5.321], [7.614, 0.957, 0.581], [1.797, 1.11, 6.93], [5.797, 9.141, 3.413]], "Si": [[0.245, 4.672, 8.51], [8.352, 10.844, 1.421], [4.13, 1.418, 3.059], [3.13, 5.403, 1.379], [7.178, 8.279, 7.297], [4.545, 4.386, 3.835], [6.343, 4.313, 10.107], [6.245, 8.685, 1.924], [10.909, 9.513, 0.216], [3.442, 6.27, 5.654], [7.125, 3.365, 5.077], [7.554, 6.072, 1.266], [1.178, 7.064, 7.268], [3.232, 9.033, 8.054], [0.432, 4.594, 2.054], [9.318, 0.358, 7.468], [1.305, 9.906, 2.681], [4.444, 4.7, 7.855], [8.996, 4.775, 3.641], [4.018, 0.707, 9.296], [1.33, 1.903, 2.631]], "Y": [[6.672, 7.087, 4.656], [3.66, 2.098, 6.231], [7.616, 11.022, 4.905], [0.835, 0.956, 8.936], [3.692, 9.299, 4.428], [0.638, 0.513, 5.228], [3.056, 8.932, 0.221], [5.749, 7.477, 9.807], [6.887, 2.299, 7.906], [8.776, 5.504, 7.321]]}}, "structure_relaxed_by_dft": {"cubic_cell_side_angstrom": 10.989, "positions_angstrom": {"Al": [[9.962, 6.413, 10.647], [5.783, 1.163, 0.56], [10.047, 8.426, 8.404], [2.428, 3.499, 9.768]], "O": [[7.745, 3.871, 6.51], [5.421, 8.791, 0.679], [10.21, 10.137, 8.196], [4.06, 6.017, 7.116], [8.424, 7.929, 8.112], [2.697, 9.643, 2.38], [4.738, 1.326, 8.057], [4.613, 0.186, 10.611], [0.716, 3.43, 9.302], [1.185, 10.15, 10.61], [4.45, 4.924, 2.334], [6.712, 7.047, 2.228], [5.194, 4.947, 9.201], [10.611, 4.402, 6.94], [8.324, 5.007, 2.167], [10.477, 8.148, 10.224], [5.416, 2.762, 10.922], [8.603, 6.043, 4.65], [7.39, 3.559, 9.355], [3.66, 6.935, 0.693], [9.946, 5.544, 9.133], [9.696, 10.57, 0.337], [5.171, 3.579, 6.791], [8.34, 6.77, 0.153], [10.584, 7.351, 7.063], [3.491, 4.741, 4.89], [6.766, 6.634, 6.756], [9.325, 10.75, 5.664], [8.596, 3.432, 4.111], [7.026, 8.975, 5.914], [1.96, 6.8, 5.793], [5.966, 8.536, 8.51], [4.461, 2.721, 3.917], [1.991, 5.544, 2.298], [3.807, 9.135, 6.639], [2.944, 10.512, 8.779], [0.845, 3.169, 1.837], [4.354, 7.142, 4.663], [10.669, 4.956, 3.35], [0.657, 0.561, 2.554], [3.09, 3.753, 8.144], [1.383, 5.848, 8.284], [1.202, 9.843, 4.413], [6.182, 4.537, 4.344], [10.186, 1.456, 7.355], [1.611, 2.254, 4.301], [7.829, 9.286, 1.535], [2.675, 1.755, 9.82], [2.992, 1.579, 2.15], [2.979, 4.446, 0.095], [4.028, 0.405, 4.497], [3.569, 8.154, 9.357], [6.35, 5.234, 0.344], [1.599, 8.493, 7.832], [8.581, 0.336, 2.829], [10.893, 5.489, 0.749], [7.73, 0.277, 7.716], [0.223, 9.016, 1.81], [5.493, 0.854, 2.271], [6.754, 1.866, 5.249], [7.423, 0.722, 0.384], [1.809, 1.045, 6.875], [5.935, 9.141, 3.43]], "Si": [[0.182, 4.681, 8.396], [8.387, 10.826, 1.31], [4.248, 1.297, 3.15], [3.274, 5.498, 1.285], [6.988, 8.173, 7.358], [4.641, 4.309, 3.793], [6.163, 4.003, 10.247], [6.401, 8.682, 1.93], [10.866, 9.472, 0.256], [3.458, 6.203, 5.618], [7.264, 3.397, 5.054], [7.492, 5.983, 1.242], [1.172, 7.052, 7.205], [3.133, 9.039, 8.069], [0.585, 4.795, 2.014], [9.238, 0.132, 7.265], [1.147, 9.981, 2.793], [4.422, 4.581, 7.785], [9.09, 4.902, 3.607], [3.877, 0.778, 9.289], [1.506, 1.973, 2.706]], "Y": [[6.608, 7.135, 4.636], [3.49, 2.135, 6.128], [7.392, 10.837, 4.551], [0.8, 0.869, 8.809], [3.53, 9.258, 4.533], [0.313, 0.822, 5.351], [3.259, 9.287, 0.281], [5.361, 7.186, 10.02], [6.828, 2.216, 7.727], [8.848, 5.71, 6.998]]}}, "run_times": ["melt and quench on the learned potential PET-MAD-S 1.6 (with VASP's single points, to correct its pressure), 6 runs (98 to 101 atoms): 3,099 to 5,211 s each on 4 vCPUs (AMD EPYC).", "r²SCAN+rVV10 relaxation in VASP, 6 runs (98 to 101 atoms): 195 to 1,342 s each on 16 vCPUs (AMD EPYC, Intel Xeon).", "r²SCAN response to a field in VASP, 4 runs (98 atoms): 583 to 1,963 s each on 16 vCPUs (AMD EPYC).", "r²SCAN+rVV10 force constants in VASP, 4 runs (98 atoms): 393 to 601 s each on 16 vCPUs (AMD EPYC, Intel Xeon).", "r²SCAN+rVV10 elastic constants in VASP, 5 runs (98 to 101 atoms): 497 to 1,407 s each on 16 vCPUs (AMD EPYC, Intel Xeon).", "HSE06 levels in VASP, 4 runs (98 atoms): 115 to 261 s each on 16 vCPUs (AMD EPYC, Intel Xeon).", "r²SCAN optical spectrum in VASP, 4 runs (98 atoms): 328 to 771 s each on 16 vCPUs (AMD EPYC, Intel Xeon).", "r²SCAN+rVV10 elastic constants in VASP, with no result: 593 s on 16 vCPUs (AMD EPYC)."]}